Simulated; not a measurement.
{"material": "amorphous Dy₀.₇Hf₀.₃O₁.₆₅ on GaN", "family": "amorphous insulators on GaN and silicon carbide", "design": {"channel": "GaN", "host": "Dy", "guest": "Hf", "share": 0.3, "nitrogen": 0}, "what": "band alignment of amorphous Dy₀.₇Hf₀.₃O₁.₆₅ on GaN(0001)", "method": "The line-up is the mean of 10 stacks in r²SCAN, and the insulator's edges are the median of 6 vibrating cells in dielectric-dependent PBE0. All were quenched with the learned potential PET-MAD. The channel's edges are HSE06's, with spin–orbit coupling. The code is our DFT code, but for the channel's lattice and spin–orbit shift and the permittivity, which are VASP's. The interfaces are abrupt, with no interlayer. A stack has a gap if r²SCAN gives it over 0.3 eV at its one k-point. The others are averaged in, and the barriers are unsound if they are the majority. The optical permittivity is from r²SCAN in VASP.", "check_against_measurements": {"summary": "Barriers for holes were compared with 18 photoemission values from three groups, mostly of simple oxides on GaN. A change of insulator within one group's values was 0.63 eV off, against 1.03 eV for predicting no change, but among the metal oxides alone it was hardly better than predicting no change. Barriers for electrons failed the same check (1.6 eV off, no better than no change), and oxynitrides, the interface's own dipole and the other properties are unchecked.", "properties": {"barrier for holes": {"bar": "missed, with an error in a change of 0.63 eV, where 0.5 was allowed and predicting no change gives 1.03", "least_change_taken_as_resolved": "0.65 eV"}}, "failed": {"barrier for electrons": "an error in a change of 1.63 eV, against a bar of 0.50 and 1.60 for predicting no change"}}, "known_limit": "Against 12 measured cases on GaN and SiC, ten of this method's conduction edges were within about 0.8 eV, as often high as low. MgO's was about 3 eV too low, and that of an oxide of Al and Ti 1.5 eV too high. So a change in the barrier for electrons between insulators was no better than predicting none. Where our DFT code holds a lanthanide's 4f shell in the core, it uses pslibrary's PAW files with an added f projector. That projector was set by agreement with VASP, so a repeat in VASP isn't wholly independent.", "caveats": ["The learned potential treated Dy as Y. DFT has Dy with its 4f shell in the core, so the edges leave out any 4f levels.", "By our own rule, a cell is partly crystallised if its cations' strongest Bragg peak is over half a perfect crystal's. Glassy ones have 0.15 to 0.4 of it, and some lie between.", "The hybrid's gaps of these glasses can miss those of real films by about 2 eV either way. Silica's is 9.9 eV against a measured 8.9 (Afanas'ev and Stesmans, 2000), and MgO's barriers on GaN are 2.3 eV for holes and 0.1 for electrons, against a measured 1.2 and 2.8 (Supardan and colleagues, 2019)."], "percent_of_stacks_with_a_gap": 100.0, "channel_gap_ev": 3.154, "values": {"electron_barrier_ev": 1.445, "hole_barrier_ev": 1.27, "insulator_gap_ev": 5.87, "density_g_cm3": 8.387, "optical_permittivity": 3.843}, "standard_errors_of_sampling": {"electron_barrier_ev": 0.117, "hole_barrier_ev": 0.098, "insulator_gap_ev": 0.077, "density_g_cm3": 0.081, "optical_permittivity": 0.036}, "partly_crystallised_but_counted_with_the_rest": {"stacks": "0 of 10", "cells_of_the_glass": "2 of 6"}, "definitions": "The barrier for holes is the channel's valence edge less the insulator's, and that for electrons is the insulator's conduction edge less the channel's. By our own rule, the glass's valence edge passes over one filled level for every 20 anions, which in oxides usually puts it 0.2 to 0.7 eV under the highest, and with nitrogen can put it further. Its conduction edge passes over up to as many empty levels that are spread over fewer than ten atoms.", "run_times": ["r²SCAN and HSE06 on the channel's crystal in our DFT code (4 atoms): 11 s on 16 vCPUs (Intel Xeon).", "melt, quench and vibrations of the glass with PET-MAD, 6 runs (98 atoms): 1,525 to 2,389 s each on 4 vCPUs (AMD EPYC).", "r²SCAN relaxation of the glass in our DFT code, 6 runs (98 atoms): 122 to 829 s each on 16 vCPUs (AMD EPYC).", "levels of the glass in our DFT code, once with HSE06 and twice with dielectric-dependent PBE0, 6 runs (98 atoms): 315 to 816 s each on 16 vCPUs (AMD EPYC, Intel Xeon).", "melt and quench of the insulator on the channel with PET-MAD, 10 runs (283 atoms): 979 to 1,652 s each on 16 vCPUs (AMD EPYC, Intel Xeon).", "r²SCAN relaxation of the stack in our DFT code, 10 runs (373 atoms): 483 to 778 s each on 16 vCPUs (Intel Xeon)."]}